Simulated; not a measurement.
{"formula": "C10H13NO5", "space_group": "P-1", "property": "Bader charges", "method": {"name": "r²SCAN+rVV10, with Bader's analysis of the density", "program": "our DFT code", "known_error": "In our tests on over 100 crystals, our DFT code's and VASP's mean charges of an element differed by 0.01 e in the median, and by about 0.3 e at most, in perchlorates, where our DFT code's match a calculation with all the electrons."}, "notes": ["Sites are numbered by element in the order of the structure's list, and are given only where an element's atoms differ by 0.05 e or more.", "A Bader charge is not an oxidation state: in a salt it's usually smaller, and in an alloy it also counts how the atoms share the space.", "Our own script averages the atoms' charges, and gives any maximum of the density on a bond between two like atoms of a non-metal or metalloid to those atoms.", "The remaining notes are on the crystal's structure and ground state.", "In a crystal of molecules, the gap in r²SCAN+rVV10 was typically 35 to 45% narrower than by G₀W₀ in our tests."], "values": {"mean_charges_e": {"C": 0.41, "H": 0.26, "O": -1.25, "N": -1.21}, "charges_of_unlike_sites_e": {"C1": -0.01, "C2": 0.26, "C3": -0.01, "C4": -0.02, "C5": 1.67, "C6": 0.01, "C7": -0.03, "C8": -0.02, "C9": 0.54, "C10": 1.74, "H1": 0.52, "H2": 0.08, "H3": 0.09, "H4": 0.05, "H5": 0.52, "H6": 0.06, "H7": 0.52, "H8": 0.65, "H9": 0.62, "H10": 0.04, "H11": 0.06, "H12": 0.04, "H13": 0.08, "O1": -1.26, "O2": -1.29, "O3": -1.24, "O4": -1.27, "O5": -1.19}, "mean_basin_volumes_Å3": {"C": 9.3, "H": 4.6, "O": 16.6, "N": 12.8}}, "structure": {"cell": {"a": 5.945, "b": 7.52, "c": 12.093, "alpha": 90.93, "beta": 102.31, "gamma": 108.78}, "sites": [["C", "2i", -0.0151, 0.2741, 0.0672], ["C", "2i", 0.1137, 0.7785, 0.1668], ["C", "2i", 0.1268, 0.2896, 0.8941], ["C", "2i", 0.1753, 0.3162, 0.012], ["C", "2i", 0.1931, 0.8905, 0.6145], ["C", "2i", 0.214, 0.7024, 0.5855], ["C", "2i", 0.2554, 0.7963, -0.0045], ["C", "2i", 0.3066, 0.8231, 0.1133], ["C", "2i", 0.3953, 0.658, 0.6817], ["C", "2i", 0.434, 0.4748, 0.6484], ["H", "2i", 0.0109, 0.765, 0.3207], ["H", "2i", 0.0221, 0.2941, 0.1589], ["H", "2i", 0.0345, 0.5963, 0.5762], ["H", "2i", 0.2757, 0.7019, 0.5069], ["H", "2i", 0.2681, 0.9441, 0.3179], ["H", "2i", 0.2736, 0.3199, 0.8498], ["H", "2i", 0.2676, 0.7162, 0.3238], ["H", "2i", 0.269, 0.1466, 0.5775], ["H", "2i", 0.2538, 0.2378, 0.3063], ["H", "2i", 0.3629, 0.3702, 0.0606], ["H", "2i", 0.4043, 0.8318, 0.9524], ["H", "2i", 0.3175, 0.6374, 0.7572], ["H", "2i", 0.4934, 0.8806, 0.1631], ["O", "2i", 0.1059, 0.9192, 0.6933], ["O", "2i", 0.2451, 0.3294, 0.6218], ["O", "2i", 0.2823, 0.0217, 0.5495], ["O", "2i", 0.3527, 0.5184, 0.3502], ["O", "2i", 0.3812, 0.1913, 0.2917], ["N", "2i", 0.1691, 0.8039, 0.2905]], "relaxed_in": "r²SCAN+rVV10", "starting_structure": "a measured one from the Crystallography Open Database"}, "ground_state": {"method": "r²SCAN+rVV10", "program": "our DFT code", "energy_above_hull_meV_per_atom": 152, "magnetic_order": "none"}, "notes_on_the_results": {"notes": ["The remaining notes are on the crystal's structure and ground state.", "Its volume ends 7% smaller than in the measured structure from which it began. The calculation leaves out thermal and zero-point expansion."]}, "run_times": {"this_property": ["Our DFT code, r²SCAN+rVV10 single point with Bader charges (58 atoms, 100 k-points): 59 s on 16 vCPUs (Intel Xeon)."]}}